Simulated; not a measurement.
{"formula": "Tl2InCl3", "space_group": "Cmcm", "property": "Bader charges", "method": {"name": "r²SCAN+rVV10, with Bader's analysis of the density", "program": "our DFT code", "known_error": "In our tests on over 100 crystals, our DFT code's and VASP's mean charges of an element differed by 0.01 e in the median, and by about 0.3 e at most, in perchlorates, where our DFT code's match a calculation with all the electrons."}, "notes": ["A Bader charge is not an oxidation state: in a salt it's usually smaller, and in an alloy it also counts how the atoms share the space.", "Our own script averages the atoms' charges, and gives any maximum of the density on a bond between two like atoms of a non-metal or metalloid to those atoms.", "The values leave out spin–orbit coupling.", "The remaining notes are on the crystal's structure and ground state.", "Without spin–orbit coupling, the gap in r²SCAN+rVV10 of a halide of Tl or Pb is typically about 10% too narrow.", "With spin–orbit coupling a gap in r²SCAN+rVV10 is usually too narrow, so it needn't be nearer the real one than the gap without."], "caution": "The crystal's structure or ground state is in some doubt; see the notes after the results.", "structure": {"cell": {"a": 18.396, "b": 6.506, "c": 6.087}, "sites": [["Tl", "8g", 0.1627, 0.2926, 0.25], ["In", "4c", 0, 0.7299, 0.25], ["Cl", "4c", 0, 0.1465, 0.25], ["Cl", "8g", 0.1676, 0.8202, 0.25]], "relaxed_in": "r²SCAN+rVV10", "starting_structure": "a calculated one from the Alexandria database"}, "values": {"mean_charges_e": {"Tl": 0.71, "In": 0.75, "Cl": -0.73}, "mean_basin_volumes_Å3": {"Tl": 30.9, "In": 30.7, "Cl": 29.8}}, "ground_state": {"method": "r²SCAN+rVV10", "program": "our DFT code", "energy_above_hull_meV_per_atom": 48, "magnetic_order": "none"}, "notes_on_the_results": {"notes": ["The remaining notes are on the crystal's structure and ground state.", "The crystal's relaxation moved far from the starting structure.", "Another structure of this formula, one from Alexandria in space group Cmc2_1, lies 20 meV per atom below the crystal."]}, "run_times": {"this_property": ["Our DFT code, r²SCAN+rVV10 single point with Bader charges (12 atoms, 120 k-points): 37 s on 4 vCPUs (Intel Xeon)."]}}